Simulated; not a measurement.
{"formula": "FeCl2", "space_group": "R-3m", "property": "relaxed structure and ground state", "method": {"name": "PBE+D3", "program": "dft", "in_general": "The crystal is relaxed with density functional theory in a plane-wave PAW code, using PBE+D3, with spin. That is PBE, a GGA functional, with the D3(BJ) correction for dispersion forces. DFT starts from a learned potential's guess (PET-MAD or PET-OMat) where that lies near the starting structure, and from the starting structure too where the guess goes far. A few collinear magnetic orders are tried wherever a moment survives, and the relaxation keeps the starting symmetry unless such an order lowers it. All this is at 0 K, for perfectly ordered crystals, without zero-point energy, spin–orbit coupling or a Hubbard U.", "caveats": ["The ground state's runs didn't search the filling of the open d or f shell, so a state of lower energy, perhaps with a gap, may have been missed."]}, "caution": "Some of these results are doubtful; see the notes after them.", "structure": {"cell": {"a": 3.481, "c": 17.631}, "sites": [["Fe", "3a", 0, 0, 0], ["Cl", "6c", 0, 0, 0.2536]], "relaxed_in": "PBE+D3", "starting_structure": "a calculated one from the Materials Project", "before_relaxation": {"space_group": "R-3m", "cell": {"a": 3.526, "c": 18.275}, "sites": [["Fe", "3a", 0, 0, 0], ["Cl", "6c", 0, 0, 0.2579]]}}, "values": {"volume_Å3_per_atom": 20.56, "density_g_per_cm3": 3.41, "formation_energy_eV_per_atom": -0.872, "band_gap_eV": 0.0, "magnetic_order": "antiferromagnetic", "net_spin_moment_μB_per_formula_unit": 0.0, "largest_atomic_spin_moment_μB": 3.47}, "notes_on_the_results": {"notes": ["Relaxed FeCl₂: space group R-3m, 3 atoms in the primitive cell, 20.56 Å³ per atom, 3.41 g/cm³", "Neighbours: Fe has 6 Cl at 2.45 Å [FeCl₆ octahedron]. Cl has 3 Fe at 2.45 Å. The shortest Fe–Fe distance is 3.48 Å.", "The strongest bonds, judged by their lengths, form layers, and the shortest contact between those is Cl–Cl at 3.66 Å.", "Formation energy: −0.872 eV per atom, from ferromagnetic bcc Fe (space group Im-3m) and Cl₂ molecules.", "D3's coefficients for Fe aren't steady in this crystal. As its lengths go from 85% to 102%, their change moves D3's energy by 85 meV per atom, by the program s-dftd3. In our tests of HSE06+D3, crystals in which it moved by over 8 meV per atom typically came out 2% larger in volume than in r²SCAN+rVV10, and others 3% smaller. So this cell and its energy may be false.", "Magnetism: undecided, since the lowest states are too close to rank with confidence. One has a net moment of 4.0 μB per formula unit, and the results here are for another, which is antiferromagnetic, with no net moment. Spins are parallel out to 6.03 Å, and opposed in all of the Fe–Fe pairs at 6.21 Å and in none at 6.96 Å. The spins form alternating (001) layers, 5.9 Å apart. The moments within atomic spheres, whose radii are about 0.4 of each atom's shortest bond and so grow with it, are Fe ±3.47, Cl ±0.16 μB.", "This is the lowest state found from 14 collinear starts. On the structure relaxed from parallel spins, rougher runs with fewer k-points give the states these energies in meV per Fe, by the share of Fe–Fe pairs that are opposed: this order (none at 3.48 Å and all at 6.23 Å), −3.3; none at 3.48 Å and half at 6.23 Å, −1.3; parallel, 0; 1/3 at 3.48 Å and 2/3 at 6.23 Å, +45. With each relaxed and with the full k-points, this state lies 2.9 meV per Fe below parallel spins. The list leaves out further states, from +45 up.", "The Fe ions lie on a symmetry axis with their d level partly filled. Uniform strains that split it led to no clearly lower state, but no run started from a Jahn–Teller distortion that alternates from ion to ion. So PBE+D3 could have missed a gap that needs such a distortion, or an order of the orbitals or charges.", "Band gap (PBE+D3): none, so it is a metal. The density of states at the Fermi level, averaged over about 0.1 eV, is 0.70 per eV per atom."], "on_the_method": {"caveats": ["D3's coefficients for Fe aren't steady in this crystal. As its lengths go from 85% to 102%, their change moves D3's energy by 85 meV per atom, by the program s-dftd3. In our tests of HSE06+D3, crystals in which it moved by over 8 meV per atom typically came out 2% larger in volume than in r²SCAN+rVV10, and others 3% smaller. So this cell and its energy may be false.", "D3's coefficients change steeply with this crystal's size, which may have given it a false cell, energy, modulus or magnetic order."]}}, "run_times": {"this_calculation": ["PBE+D3 single point, 24 runs: from 1 s (3 atoms, 338 k-points, light settings) to 34 s (12 atoms, 108 k-points, spin-polarised, light settings) on 4 vCPUs, summing to 3.0 min.", "PBE+D3 single point (12 atoms, 400 k-points, spin-polarised, light settings): 14 s on 16 vCPUs (AMD EPYC).", "PBE+D3 relaxation, 5 runs (3 atoms): from 2 s (432 k-points, 2 steps) to 44 s (578 k-points, spin-polarised, 14 steps) on 4 vCPUs, summing to 84 s.", "PBE+D3 relaxation, 4 runs (spin-polarised): from 24 s (3 atoms, 4,000 k-points, 5 steps) to 2.5 min (12 atoms, 162 k-points, 18 steps) on 16 vCPUs, summing to 6.4 min.", "PBE+D3 single point with band energies (6 atoms, 2,000 k-points, bands at 208 k-points, spin-polarised): 21 s on 16 vCPUs (AMD EPYC).", "s-dftd3, D3 dispersion energies at several volumes (3 atoms): 1 s on 4 vCPUs (AMD EPYC).", "Together these used 2.1 vCPU-hours."]}}